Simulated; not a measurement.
{"material": "amorphous La₀.₆Tm₀.₄O₁.₅ on 4H-SiC", "family": "amorphous insulators on GaN and silicon carbide", "design": {"channel": "4H-SiC", "host": "La", "guest": "Tm", "share": 0.4, "nitrogen": 0}, "what": "one periodic stack of amorphous La₀.₆Tm₀.₄O₁.₅ and 4H-SiC(0001), with two interfaces", "formula": "La20Tm14C120H24O63Si120", "method": "Quenched from the melt with the learned potential PET-MAD, and partly relaxed in r²SCAN (our DFT code) with the channel's inner planes held. The barriers use this stack's line-up, HSE06 edges for the channel, and dielectric-dependent PBE0 edges for the vibrating glass. The channel is two mirrored halves, whose backs are capped with hydrogen and face each other across a gap.", "check_against_measurements": {"summary": "Barriers for holes were compared with 18 photoemission values from three groups, mostly of simple oxides on GaN. A change of insulator within one group's values was 0.63 eV off, against 1.03 eV for predicting no change, but among the metal oxides alone it was hardly better than predicting no change. Barriers for electrons failed the same check (1.6 eV off, no better than no change), and oxynitrides, the interface's own dipole and the other properties are unchecked.", "properties": {"barrier for holes": {"bar": "missed, with an error in a change of 0.63 eV, where 0.5 was allowed and predicting no change gives 1.03", "least_change_taken_as_resolved": "0.65 eV"}}, "failed": {"barrier for electrons": "an error in a change of 1.63 eV, against a bar of 0.50 and 1.60 for predicting no change"}}, "known_limit": "Against 12 measured cases on GaN and SiC, ten of this method's conduction edges were within about 0.8 eV, as often high as low. MgO's was about 3 eV too low, and that of an oxide of Al and Ti 1.5 eV too high. So a change in the barrier for electrons between insulators was no better than predicting none. Where our DFT code holds a lanthanide's 4f shell in the core, it uses pslibrary's PAW files with an added f projector. That projector was set by agreement with VASP, so a repeat in VASP isn't wholly independent.", "caveats": ["The learned potential treated Tm as Lu. DFT has Tm with its 4f shell in the core, so the edges leave out any 4f levels.", "By our own rule, a cell is partly crystallised if its cations' strongest Bragg peak is over half a perfect crystal's. Glassy ones have 0.15 to 0.4 of it, and some lie between.", "The hybrid's gaps of these glasses can miss those of real films by about 2 eV either way. Silica's is 9.9 eV against a measured 8.9 (Afanas'ev and Stesmans, 2000), and MgO's barriers on GaN are 2.3 eV for holes and 0.1 for electrons, against a measured 1.2 and 2.8 (Supardan and colleagues, 2019)."], "quench_ps": 13.8, "partly_crystallised": false, "strongest_bragg_peak_of_the_cations": 0.491, "barriers_ev": {"electrons": 0.349, "holes": 1.895}, "r2scan_gap_at_one_k_point_ev": 1.653, "largest_force_left_ev_angstrom": 0.261, "structure_from_learned_potential": {"lattice_angstrom": [[9.228, 5.328, 0.0], [-9.228, 5.328, 0.0], [0.0, 0.0, 45.643]], "sites_fractional": [["Si", 0.9949, 0.4994, 0.6007], ["Si", 0.1661, 0.8368, 0.6037], ["Si", 0.0006, 0.0048, 0.6012], ["Si", 0.1646, 0.3373, 0.6], ["Si", 0.3362, 0.6675, 0.6012], ["Si", 0.3319, 0.1775, 0.5994], ["Si", 0.5001, 0.5012, 0.5959], ["Si", 0.6666, 0.8344, 0.6026], ["Si", 0.4988, 0.9985, 0.6009], ["Si", 0.6602, 0.3302, 0.5994], ["Si", 0.8303, 0.6629, 0.602], ["Si", 0.8298, 0.1662, 0.6016], ["C", 0.1668, 0.6691, 0.5883], ["C", 0.332, 0.0041, 0.5882], ["C", 0.1637, 0.1701, 0.5859], ["C", 0.3321, 0.5009, 0.5857], ["C", 0.5006, 0.8335, 0.5869], ["C", 0.4993, 0.3354, 0.5844], ["C", 0.6681, 0.6698, 0.587], ["C", 0.832, 0.0006, 0.5873], ["C", 0.6643, 0.1651, 0.5865], ["C", 0.8292, 0.4986, 0.5865], ["C", 0.9986, 0.8337, 0.5884], ["C", 0.9964, 0.3335, 0.5867], ["Si", 0.1668, 0.6677, 0.5462], ["Si", 0.3327, 0.0002, 0.5461], ["Si", 0.1656, 0.1669, 0.5451], ["Si", 0.3331, 0.5001, 0.5447], ["Si", 0.5003, 0.8335, 0.5457], ["Si", 0.5, 0.3336, 0.544], ["Si", 0.6673, 0.6676, 0.5453], ["Si", 0.8329, 0.0001, 0.5459], ["Si", 0.6665, 0.166, 0.5454], ["Si", 0.8328, 0.5, 0.5454], ["Si", 0.9999, 0.8332, 0.5463], ["Si", 0.9989, 0.3329, 0.5455], ["C", 0.1667, 0.5, 0.5316], ["C", 0.3333, 0.8333, 0.5316], ["C", 0.1667, 1.0, 0.5316], ["C", 0.3333, 0.3333, 0.5316], ["C", 0.5, 0.6667, 0.5316], ["C", 0.5, 0.1667, 0.5316], ["C", 0.6667, 0.5, 0.5316], ["C", 0.8333, 0.8333, 0.5316], ["C", 0.6667, 1.0, 0.5316], ["C", 0.8333, 0.3333, 0.5316], ["C", 0.0, 0.6667, 0.5316], ["C", 0.0, 0.1667, 0.5316], ["Si", 0.1667, 0.5, 0.4901], ["Si", 0.3333, 0.8333, 0.4901], ["Si", 0.1667, 1.0, 0.4901], ["Si", 0.3333, 0.3333, 0.4901], ["Si", 0.5, 0.6667, 0.4901], ["Si", 0.5, 0.1667, 0.4901], ["Si", 0.6667, 0.5, 0.4901], ["Si", 0.8333, 0.8333, 0.4901], ["Si", 0.6667, 1.0, 0.4901], ["Si", 0.8333, 0.3333, 0.4901], ["Si", 0.0, 0.6667, 0.4901], ["Si", 0.0, 0.1667, 0.4901], ["C", 0.1667, 0.6667, 0.4763], ["C", 0.3333, 0.0, 0.4763], ["C", 0.1667, 0.1667, 0.4763], ["C", 0.3333, 0.5, 0.4763], ["C", 0.5, 0.8333, 0.4763], ["C", 0.5, 0.3333, 0.4763], ["C", 0.6667, 0.6667, 0.4763], ["C", 0.8333, 0.0, 0.4763], ["C", 0.6667, 0.1667, 0.4763], ["C", 0.8333, 0.5, 0.4763], ["C", 0.0, 0.8333, 0.4763], ["C", 0.0, 0.3333, 0.4763], ["Si", 0.1667, 0.6667, 0.4349], ["Si", 0.3333, 0.0, 0.4349], ["Si", 0.1667, 0.1667, 0.4349], ["Si", 0.3333, 0.5, 0.4349], ["Si", 0.5, 0.8333, 0.4349], ["Si", 0.5, 0.3333, 0.4349], ["Si", 0.6667, 0.6667, 0.4349], ["Si", 0.8333, 0.0, 0.4349], ["Si", 0.6667, 0.1667, 0.4349], ["Si", 0.8333, 0.5, 0.4349], ["Si", 0.0, 0.8333, 0.4349], ["Si", 0.0, 0.3333, 0.4349], ["C", 1.0, 0.5, 0.4212], ["C", 0.1667, 0.8333, 0.4212], ["C", 0.0, 0.0, 0.4212], ["C", 0.1667, 0.3333, 0.4212], ["C", 0.3333, 0.6667, 0.4212], ["C", 0.3333, 0.1667, 0.4212], ["C", 0.5, 0.5, 0.4212], ["C", 0.6667, 0.8333, 0.4212], ["C", 0.5, 1.0, 0.4212], ["C", 0.6667, 0.3333, 0.4212], ["C", 0.8333, 0.6667, 0.4212], ["C", 0.8333, 0.1667, 0.4212], ["Si", 1.0, 0.5, 0.3797], ["Si", 0.1667, 0.8333, 0.3797], ["Si", 0.0, 0.0, 0.3797], ["Si", 0.1667, 0.3333, 0.3797], ["Si", 0.3333, 0.6667, 0.3797], ["Si", 0.3333, 0.1667, 0.3797], ["Si", 0.5, 0.5, 0.3797], ["Si", 0.6667, 0.8333, 0.3797], ["Si", 0.5, 1.0, 0.3797], ["Si", 0.6667, 0.3333, 0.3797], ["Si", 0.8333, 0.6667, 0.3797], ["Si", 0.8333, 0.1667, 0.3797], ["C", 0.1667, 0.6667, 0.3659], ["C", 0.3333, 0.0, 0.3659], ["C", 0.1667, 0.1667, 0.3659], ["C", 0.3333, 0.5, 0.3659], ["C", 0.5, 0.8333, 0.3659], ["C", 0.5, 0.3333, 0.3659], ["C", 0.6667, 0.6667, 0.3659], ["C", 0.8333, 0.0, 0.3659], ["C", 0.6667, 0.1667, 0.3659], ["C", 0.8333, 0.5, 0.3659], ["C", 0.0, 0.8333, 0.3659], ["C", 0.0, 0.3333, 0.3659], ["H", 0.1667, 0.6667, 0.3425], ["H", 0.3333, 0.0, 0.3425], ["H", 0.1667, 0.1667, 0.3425], ["H", 0.3333, 0.5, 0.3425], ["H", 0.5, 0.8333, 0.3425], ["H", 0.5, 0.3333, 0.3425], ["H", 0.6667, 0.6667, 0.3425], ["H", 0.8333, 0.0, 0.3425], ["H", 0.6667, 0.1667, 0.3425], ["H", 0.8333, 0.5, 0.3425], ["H", 0.0, 0.8333, 0.3425], ["H", 0.0, 0.3333, 0.3425], ["Si", 0.0056, 0.5062, 0.001], ["Si", 0.169, 0.839, 0.9986], ["Si", 0.9985, 0.0033, 0.9983], ["Si", 0.1639, 0.3343, 0.9991], ["Si", 0.3345, 0.6708, 0.9984], ["Si", 0.3359, 0.1722, 0.9997], ["Si", 0.5037, 0.5041, 0.9991], ["Si", 0.6688, 0.8335, 0.9996], ["Si", 0.5005, 0.0073, 0.9998], ["Si", 0.6668, 0.3368, 0.0035], ["Si", 0.8391, 0.6667, 0.9996], ["Si", 0.8325, 0.1736, 0.0001], ["C", 0.1709, 0.6736, 0.0135], ["C", 0.3338, 0.0044, 0.0134], ["C", 0.1666, 0.1685, 0.0127], ["C", 0.3342, 0.5026, 0.0122], ["C", 0.5018, 0.8376, 0.0123], ["C", 0.499, 0.3374, 0.0144], ["C", 0.6705, 0.6681, 0.0133], ["C", 0.8332, 0.0042, 0.0127], ["C", 0.6661, 0.1686, 0.0149], ["C", 0.8371, 0.5025, 0.0149], ["C", 0.0017, 0.8375, 0.0126], ["C", 0.0009, 0.3366, 0.014], ["Si", 0.1678, 0.6682, 0.055], ["Si", 0.3331, 0.0005, 0.055], ["Si", 0.1665, 0.1667, 0.0547], ["Si", 0.3334, 0.5004, 0.0544], ["Si", 0.5001, 0.834, 0.0546], ["Si", 0.499, 0.3341, 0.0556], ["Si", 0.6673, 0.6667, 0.0549], ["Si", 0.8334, 0.0007, 0.0547], ["Si", 0.6665, 0.1663, 0.0558], ["Si", 0.8344, 0.5009, 0.0557], ["Si", 0.0004, 0.8343, 0.0546], ["Si", 0.0002, 0.3338, 0.0553], ["C", 0.1667, 0.5, 0.0688], ["C", 0.3333, 0.8333, 0.0688], ["C", 0.1667, 1.0, 0.0688], ["C", 0.3333, 0.3333, 0.0688], ["C", 0.5, 0.6667, 0.0688], ["C", 0.5, 0.1667, 0.0688], ["C", 0.6667, 0.5, 0.0688], ["C", 0.8333, 0.8333, 0.0688], ["C", 0.6667, 1.0, 0.0688], ["C", 0.8333, 0.3333, 0.0688], ["C", 0.0, 0.6667, 0.0688], ["C", 0.0, 0.1667, 0.0688], ["Si", 0.1667, 0.5, 0.1103], ["Si", 0.3333, 0.8333, 0.1103], ["Si", 0.1667, 1.0, 0.1103], ["Si", 0.3333, 0.3333, 0.1103], ["Si", 0.5, 0.6667, 0.1103], ["Si", 0.5, 0.1667, 0.1103], ["Si", 0.6667, 0.5, 0.1103], ["Si", 0.8333, 0.8333, 0.1103], ["Si", 0.6667, 1.0, 0.1103], ["Si", 0.8333, 0.3333, 0.1103], ["Si", 0.0, 0.6667, 0.1103], ["Si", 0.0, 0.1667, 0.1103], ["C", 0.1667, 0.6667, 0.1241], ["C", 0.3333, 0.0, 0.1241], ["C", 0.1667, 0.1667, 0.1241], ["C", 0.3333, 0.5, 0.1241], ["C", 0.5, 0.8333, 0.1241], ["C", 0.5, 0.3333, 0.1241], ["C", 0.6667, 0.6667, 0.1241], ["C", 0.8333, 0.0, 0.1241], ["C", 0.6667, 0.1667, 0.1241], ["C", 0.8333, 0.5, 0.1241], ["C", 0.0, 0.8333, 0.1241], ["C", 0.0, 0.3333, 0.1241], ["Si", 0.1667, 0.6667, 0.1655], ["Si", 0.3333, 0.0, 0.1655], ["Si", 0.1667, 0.1667, 0.1655], ["Si", 0.3333, 0.5, 0.1655], ["Si", 0.5, 0.8333, 0.1655], ["Si", 0.5, 0.3333, 0.1655], ["Si", 0.6667, 0.6667, 0.1655], ["Si", 0.8333, 0.0, 0.1655], ["Si", 0.6667, 0.1667, 0.1655], ["Si", 0.8333, 0.5, 0.1655], ["Si", 0.0, 0.8333, 0.1655], ["Si", 0.0, 0.3333, 0.1655], ["C", 1.0, 0.5, 0.1792], ["C", 0.1667, 0.8333, 0.1792], ["C", 0.0, 0.0, 0.1792], ["C", 0.1667, 0.3333, 0.1792], ["C", 0.3333, 0.6667, 0.1792], ["C", 0.3333, 0.1667, 0.1792], ["C", 0.5, 0.5, 0.1792], ["C", 0.6667, 0.8333, 0.1792], ["C", 0.5, 1.0, 0.1792], ["C", 0.6667, 0.3333, 0.1792], ["C", 0.8333, 0.6667, 0.1792], ["C", 0.8333, 0.1667, 0.1792], ["Si", 1.0, 0.5, 0.2207], ["Si", 0.1667, 0.8333, 0.2207], ["Si", 0.0, 0.0, 0.2207], ["Si", 0.1667, 0.3333, 0.2207], ["Si", 0.3333, 0.6667, 0.2207], ["Si", 0.3333, 0.1667, 0.2207], ["Si", 0.5, 0.5, 0.2207], ["Si", 0.6667, 0.8333, 0.2207], ["Si", 0.5, 1.0, 0.2207], ["Si", 0.6667, 0.3333, 0.2207], ["Si", 0.8333, 0.6667, 0.2207], ["Si", 0.8333, 0.1667, 0.2207], ["C", 0.1667, 0.6667, 0.2345], ["C", 0.3333, 0.0, 0.2345], ["C", 0.1667, 0.1667, 0.2345], ["C", 0.3333, 0.5, 0.2345], ["C", 0.5, 0.8333, 0.2345], ["C", 0.5, 0.3333, 0.2345], ["C", 0.6667, 0.6667, 0.2345], ["C", 0.8333, 0.0, 0.2345], ["C", 0.6667, 0.1667, 0.2345], ["C", 0.8333, 0.5, 0.2345], ["C", 0.0, 0.8333, 0.2345], ["C", 0.0, 0.3333, 0.2345], ["H", 0.1667, 0.6667, 0.2579], ["H", 0.3333, 0.0, 0.2579], ["H", 0.1667, 0.1667, 0.2579], ["H", 0.3333, 0.5, 0.2579], ["H", 0.5, 0.8333, 0.2579], ["H", 0.5, 0.3333, 0.2579], ["H", 0.6667, 0.6667, 0.2579], ["H", 0.8333, 0.0, 0.2579], ["H", 0.6667, 0.1667, 0.2579], ["H", 0.8333, 0.5, 0.2579], ["H", 0.0, 0.8333, 0.2579], ["H", 0.0, 0.3333, 0.2579], ["La", 0.9513, 0.3749, 0.7398], ["O", 0.3824, 0.3045, 0.7516], ["O", 0.0844, 0.0361, 0.8487], ["Tm", 0.3751, 0.3599, 0.7965], ["O", 0.7376, 0.1097, 0.8356], ["O", 0.6697, 0.822, 0.9636], ["Tm", 0.012, 0.209, 0.6665], ["O", 0.6118, 0.162, 0.6886], ["La", 0.5366, 0.0993, 0.7384], ["La", 0.9594, 0.172, 0.9253], ["O", 0.011, 0.0206, 0.6368], ["O", 0.1737, 0.848, 0.9624], ["O", 0.7258, 0.3795, 0.7471], ["O", 0.9553, 0.1895, 0.872], ["La", 0.3302, 0.4803, 0.9309], ["O", 0.8494, 0.6549, 0.9639], ["La", 0.536, 0.9561, 0.8063], ["O", 0.8523, 0.0079, 0.6875], ["Tm", 0.1849, 0.1552, 0.7286], ["Tm", 0.594, 0.4739, 0.7389], ["Tm", 0.8144, 0.2804, 0.8709], ["O", 0.6047, 0.7719, 0.8369], ["O", 0.1487, 0.8572, 0.896], ["O", 0.3755, 0.2847, 0.8411], ["La", 0.4017, 0.4622, 0.6653], ["O", 0.9826, 0.4321, 0.9049], ["O", 0.5608, 0.8929, 0.7128], ["O", 0.8106, 0.9106, 0.7929], ["Tm", 0.179, 0.2788, 0.8585], ["La", 0.2751, 0.0015, 0.8553], ["O", 0.3452, 0.6551, 0.6363], ["O", 0.0065, 0.9238, 0.7286], ["O", 0.9349, 0.3959, 0.7961], ["Tm", 0.4097, 0.6944, 0.7386], ["O", 0.6186, 0.6896, 0.747], ["O", 0.1692, 0.8445, 0.6399], ["O", 0.9784, 0.3711, 0.6897], ["O", 0.7125, 0.3807, 0.8476], ["La", 0.8353, 0.9484, 0.8559], ["O", 0.3878, 0.8656, 0.7621], ["O", 0.0247, 0.1978, 0.7481], ["O", 0.5114, 0.5092, 0.9626], ["O", 0.3342, 0.6729, 0.9624], ["Tm", 0.6516, 0.9825, 0.6687], ["O", 0.5111, 0.5533, 0.8907], ["La", 0.3812, 0.0831, 0.6659], ["Tm", 0.5235, 0.2076, 0.9349], ["O", 0.2311, 0.5012, 0.8548], ["O", 0.1663, 0.3201, 0.8094], ["La", 0.1646, 0.6153, 0.67], ["O", 0.5016, 0.025, 0.9635], ["O", 0.7018, 0.1738, 0.9114], ["La", 0.1846, 0.559, 0.8064], ["O", 0.9949, 0.0085, 0.9622], ["La", 0.7956, 0.947, 0.7373], ["Tm", 0.7081, 0.3512, 0.8003], ["Tm", 0.4213, 0.6833, 0.8643], ["O", 0.1698, 0.3541, 0.6355], ["O", 0.1961, 0.2543, 0.9065], ["O", 0.6609, 0.3362, 0.9683], ["O", 0.2974, 0.0217, 0.7162], ["O", 0.0167, 0.6844, 0.6977], ["O", 0.3406, 0.8131, 0.8376], ["O", 0.7377, 0.1132, 0.7628], ["O", 0.6171, 0.4903, 0.7924], ["O", 0.7866, 0.91, 0.9055], ["La", 0.1691, 0.0252, 0.9295], ["O", 0.2118, 0.236, 0.6872], ["O", 0.3392, 0.2141, 0.634], ["O", 0.6688, 0.8323, 0.6381], ["O", 0.3461, 0.1779, 0.9632], ["O", 0.5931, 0.4646, 0.6929], ["O", 0.6338, 0.3156, 0.6343], ["La", 0.1348, 0.8059, 0.7392], ["O", 0.8218, 0.6517, 0.6377], ["O", 0.4019, 0.5833, 0.7878], ["O", 0.3311, 0.5771, 0.6985], ["La", 0.929, 0.164, 0.7978], ["O", 0.8246, 0.1617, 0.6375], ["Tm", 0.5442, 0.3785, 0.8735], ["La", 0.584, 0.9205, 0.9306], ["La", 0.9347, 0.837, 0.6713], ["O", 0.4085, 0.1588, 0.8945], ["O", 0.8276, 0.1897, 0.9642], ["La", 0.7129, 0.6656, 0.9289], ["O", 0.9811, 0.4946, 0.636], ["O", 0.6777, 0.4256, 0.9135], ["O", 0.0153, 0.5157, 0.9652], ["O", 0.1516, 0.3276, 0.9633], ["O", 0.1585, 0.5927, 0.7517], ["O", 0.3862, 0.74, 0.9059], ["La", 0.1572, 0.681, 0.9252], ["La", 0.7753, 0.4125, 0.6726], ["O", 0.498, 0.9894, 0.6366], ["Tm", 0.8339, 0.389, 0.9392], ["Tm", 0.6345, 0.6947, 0.7953], ["O", 0.5133, 0.1523, 0.7963]]}, "structure_after_r2scan": {"lattice_angstrom": [[9.228, 5.328, 0.0], [-9.228, 5.328, 0.0], [0.0, 0.0, 45.643]], "sites_fractional": [["Si", 0.9947, 0.4965, 0.6007], ["Si", 0.1661, 0.8342, 0.6036], ["Si", 0.9993, 0.0002, 0.6007], ["Si", 0.1634, 0.3333, 0.6005], ["Si", 0.3374, 0.6672, 0.6014], ["Si", 0.3304, 0.1733, 0.5994], ["Si", 0.5005, 0.4998, 0.5906], ["Si", 0.6657, 0.8317, 0.6018], ["Si", 0.4998, 0.996, 0.6007], ["Si", 0.6617, 0.3281, 0.5996], ["Si", 0.8303, 0.6597, 0.6019], ["Si", 0.8297, 0.1627, 0.6018], ["C", 0.1668, 0.6666, 0.5886], ["C", 0.3325, 0.002, 0.5884], ["C", 0.1633, 0.1675, 0.586], ["C", 0.332, 0.4985, 0.5862], ["C", 0.5002, 0.8314, 0.5865], ["C", 0.4993, 0.3329, 0.5846], ["C", 0.668, 0.6668, 0.5867], ["C", 0.8318, 0.998, 0.5871], ["C", 0.665, 0.1635, 0.5867], ["C", 0.8294, 0.4964, 0.5865], ["C", 0.998, 0.8305, 0.5883], ["C", 0.9968, 0.3312, 0.5871], ["Si", 0.1669, 0.6676, 0.5464], ["Si", 0.3325, 0.9997, 0.5462], ["Si", 0.1651, 0.1662, 0.5452], ["Si", 0.3321, 0.4996, 0.5442], ["Si", 0.5002, 0.8336, 0.5456], ["Si", 0.5001, 0.3326, 0.5436], ["Si", 0.6681, 0.6678, 0.5445], ["Si", 0.8328, 0.0, 0.5459], ["Si", 0.6671, 0.1659, 0.5456], ["Si", 0.8332, 0.4994, 0.5455], ["Si", 0.0, 0.8324, 0.5463], ["Si", 0.9986, 0.3319, 0.5457], ["C", 0.1667, 0.5, 0.5316], ["C", 0.3333, 0.8333, 0.5316], ["C", 0.1667, 1.0, 0.5316], ["C", 0.3333, 0.3333, 0.5316], ["C", 0.5, 0.6667, 0.5316], ["C", 0.5, 0.1667, 0.5316], ["C", 0.6667, 0.5, 0.5316], ["C", 0.8333, 0.8333, 0.5316], ["C", 0.6667, 1.0, 0.5316], ["C", 0.8333, 0.3333, 0.5316], ["C", 0.0, 0.6667, 0.5316], ["C", 0.0, 0.1667, 0.5316], ["Si", 0.1667, 0.5, 0.4901], ["Si", 0.3333, 0.8333, 0.4901], ["Si", 0.1667, 1.0, 0.4901], ["Si", 0.3333, 0.3333, 0.4901], ["Si", 0.5, 0.6667, 0.4901], ["Si", 0.5, 0.1667, 0.4901], ["Si", 0.6667, 0.5, 0.4901], ["Si", 0.8333, 0.8333, 0.4901], ["Si", 0.6667, 1.0, 0.4901], ["Si", 0.8333, 0.3333, 0.4901], ["Si", 0.0, 0.6667, 0.4901], ["Si", 0.0, 0.1667, 0.4901], ["C", 0.1667, 0.6667, 0.4763], ["C", 0.3333, 0.0, 0.4763], ["C", 0.1667, 0.1667, 0.4763], ["C", 0.3333, 0.5, 0.4763], ["C", 0.5, 0.8333, 0.4763], ["C", 0.5, 0.3333, 0.4763], ["C", 0.6667, 0.6667, 0.4763], ["C", 0.8333, 0.0, 0.4763], ["C", 0.6667, 0.1667, 0.4763], ["C", 0.8333, 0.5, 0.4763], ["C", 0.0, 0.8333, 0.4763], ["C", 0.0, 0.3333, 0.4763], ["Si", 0.1667, 0.6667, 0.4349], ["Si", 0.3333, 0.0, 0.4349], ["Si", 0.1667, 0.1667, 0.4349], ["Si", 0.3333, 0.5, 0.4349], ["Si", 0.5, 0.8333, 0.4349], ["Si", 0.5, 0.3333, 0.4349], ["Si", 0.6667, 0.6667, 0.4349], ["Si", 0.8333, 0.0, 0.4349], ["Si", 0.6667, 0.1667, 0.4349], ["Si", 0.8333, 0.5, 0.4349], ["Si", 0.0, 0.8333, 0.4349], ["Si", 0.0, 0.3333, 0.4349], ["C", 1.0, 0.5, 0.4212], ["C", 0.1667, 0.8333, 0.4212], ["C", 0.0, 0.0, 0.4212], ["C", 0.1667, 0.3333, 0.4212], ["C", 0.3333, 0.6667, 0.4212], ["C", 0.3333, 0.1667, 0.4212], ["C", 0.5, 0.5, 0.4212], ["C", 0.6667, 0.8333, 0.4212], ["C", 0.5, 1.0, 0.4212], ["C", 0.6667, 0.3333, 0.4212], ["C", 0.8333, 0.6667, 0.4212], ["C", 0.8333, 0.1667, 0.4212], ["Si", 1.0, 0.5, 0.3797], ["Si", 0.1667, 0.8333, 0.3797], ["Si", 0.0, 0.0, 0.3797], ["Si", 0.1667, 0.3333, 0.3797], ["Si", 0.3333, 0.6667, 0.3797], ["Si", 0.3333, 0.1667, 0.3797], ["Si", 0.5, 0.5, 0.3797], ["Si", 0.6667, 0.8333, 0.3797], ["Si", 0.5, 1.0, 0.3797], ["Si", 0.6667, 0.3333, 0.3797], ["Si", 0.8333, 0.6667, 0.3797], ["Si", 0.8333, 0.1667, 0.3797], ["C", 0.1667, 0.6667, 0.3659], ["C", 0.3333, 0.0, 0.3659], ["C", 0.1667, 0.1667, 0.3659], ["C", 0.3333, 0.5, 0.3659], ["C", 0.5, 0.8333, 0.3659], ["C", 0.5, 0.3333, 0.3659], ["C", 0.6667, 0.6667, 0.3659], ["C", 0.8333, 0.0, 0.3659], ["C", 0.6667, 0.1667, 0.3659], ["C", 0.8333, 0.5, 0.3659], ["C", 0.0, 0.8333, 0.3659], ["C", 0.0, 0.3333, 0.3659], ["H", 0.1667, 0.6667, 0.3425], ["H", 0.3333, 0.0, 0.3425], ["H", 0.1667, 0.1667, 0.3425], ["H", 0.3333, 0.5, 0.3425], ["H", 0.5, 0.8333, 0.3425], ["H", 0.5, 0.3333, 0.3425], ["H", 0.6667, 0.6667, 0.3425], ["H", 0.8333, 0.0, 0.3425], ["H", 0.6667, 0.1667, 0.3425], ["H", 0.8333, 0.5, 0.3425], ["H", 0.0, 0.8333, 0.3425], ["H", 0.0, 0.3333, 0.3425], ["Si", 0.0037, 0.5028, 0.0015], ["Si", 0.1687, 0.8343, 0.9992], ["Si", 0.9991, 0.0, 0.999], ["Si", 0.1618, 0.3301, 0.9995], ["Si", 0.334, 0.6667, 0.9985], ["Si", 0.3353, 0.1687, 0.9999], ["Si", 0.502, 0.5003, 0.9994], ["Si", 0.6691, 0.8311, 0.9998], ["Si", 0.5006, 0.0028, 0.0003], ["Si", 0.667, 0.3347, 0.0035], ["Si", 0.8386, 0.6655, 1.0], ["Si", 0.8327, 0.1696, 0.0006], ["C", 0.1702, 0.6695, 0.0137], ["C", 0.3338, 0.0012, 0.0135], ["C", 0.1667, 0.166, 0.013], ["C", 0.3329, 0.499, 0.0124], ["C", 0.5015, 0.834, 0.0125], ["C", 0.499, 0.3346, 0.0144], ["C", 0.6693, 0.6655, 0.0134], ["C", 0.8336, 0.0011, 0.013], ["C", 0.6662, 0.1662, 0.0149], ["C", 0.8362, 0.5008, 0.015], ["C", 0.0021, 0.835, 0.0131], ["C", 1.0, 0.3339, 0.0144], ["Si", 0.1676, 0.6674, 0.055], ["Si", 0.3331, 0.0, 0.055], ["Si", 0.1666, 0.1663, 0.0547], ["Si", 0.3331, 0.4997, 0.0545], ["Si", 0.5, 0.8333, 0.0546], ["Si", 0.499, 0.3335, 0.0555], ["Si", 0.6671, 0.6661, 0.0549], ["Si", 0.8334, 0.0001, 0.0548], ["Si", 0.6665, 0.166, 0.0557], ["Si", 0.8341, 0.5005, 0.0557], ["Si", 0.0005, 0.8337, 0.0547], ["Si", 1.0, 0.3333, 0.0554], ["C", 0.1667, 0.5, 0.0688], ["C", 0.3333, 0.8333, 0.0688], ["C", 0.1667, 1.0, 0.0688], ["C", 0.3333, 0.3333, 0.0688], ["C", 0.5, 0.6667, 0.0688], ["C", 0.5, 0.1667, 0.0688], ["C", 0.6667, 0.5, 0.0688], ["C", 0.8333, 0.8333, 0.0688], ["C", 0.6667, 1.0, 0.0688], ["C", 0.8333, 0.3333, 0.0688], ["C", 0.0, 0.6667, 0.0688], ["C", 0.0, 0.1667, 0.0688], ["Si", 0.1667, 0.5, 0.1103], ["Si", 0.3333, 0.8333, 0.1103], ["Si", 0.1667, 1.0, 0.1103], ["Si", 0.3333, 0.3333, 0.1103], ["Si", 0.5, 0.6667, 0.1103], ["Si", 0.5, 0.1667, 0.1103], ["Si", 0.6667, 0.5, 0.1103], ["Si", 0.8333, 0.8333, 0.1103], ["Si", 0.6667, 1.0, 0.1103], ["Si", 0.8333, 0.3333, 0.1103], ["Si", 0.0, 0.6667, 0.1103], ["Si", 0.0, 0.1667, 0.1103], ["C", 0.1667, 0.6667, 0.1241], ["C", 0.3333, 0.0, 0.1241], ["C", 0.1667, 0.1667, 0.1241], ["C", 0.3333, 0.5, 0.1241], ["C", 0.5, 0.8333, 0.1241], ["C", 0.5, 0.3333, 0.1241], ["C", 0.6667, 0.6667, 0.1241], ["C", 0.8333, 0.0, 0.1241], ["C", 0.6667, 0.1667, 0.1241], ["C", 0.8333, 0.5, 0.1241], ["C", 0.0, 0.8333, 0.1241], ["C", 0.0, 0.3333, 0.1241], ["Si", 0.1667, 0.6667, 0.1655], ["Si", 0.3333, 0.0, 0.1655], ["Si", 0.1667, 0.1667, 0.1655], ["Si", 0.3333, 0.5, 0.1655], ["Si", 0.5, 0.8333, 0.1655], ["Si", 0.5, 0.3333, 0.1655], ["Si", 0.6667, 0.6667, 0.1655], ["Si", 0.8333, 0.0, 0.1655], ["Si", 0.6667, 0.1667, 0.1655], ["Si", 0.8333, 0.5, 0.1655], ["Si", 0.0, 0.8333, 0.1655], ["Si", 0.0, 0.3333, 0.1655], ["C", 1.0, 0.5, 0.1792], ["C", 0.1667, 0.8333, 0.1792], ["C", 0.0, 0.0, 0.1792], ["C", 0.1667, 0.3333, 0.1792], ["C", 0.3333, 0.6667, 0.1792], ["C", 0.3333, 0.1667, 0.1792], ["C", 0.5, 0.5, 0.1792], ["C", 0.6667, 0.8333, 0.1792], ["C", 0.5, 1.0, 0.1792], ["C", 0.6667, 0.3333, 0.1792], ["C", 0.8333, 0.6667, 0.1792], ["C", 0.8333, 0.1667, 0.1792], ["Si", 1.0, 0.5, 0.2207], ["Si", 0.1667, 0.8333, 0.2207], ["Si", 0.0, 0.0, 0.2207], ["Si", 0.1667, 0.3333, 0.2207], ["Si", 0.3333, 0.6667, 0.2207], ["Si", 0.3333, 0.1667, 0.2207], ["Si", 0.5, 0.5, 0.2207], ["Si", 0.6667, 0.8333, 0.2207], ["Si", 0.5, 1.0, 0.2207], ["Si", 0.6667, 0.3333, 0.2207], ["Si", 0.8333, 0.6667, 0.2207], ["Si", 0.8333, 0.1667, 0.2207], ["C", 0.1667, 0.6667, 0.2345], ["C", 0.3333, 0.0, 0.2345], ["C", 0.1667, 0.1667, 0.2345], ["C", 0.3333, 0.5, 0.2345], ["C", 0.5, 0.8333, 0.2345], ["C", 0.5, 0.3333, 0.2345], ["C", 0.6667, 0.6667, 0.2345], ["C", 0.8333, 0.0, 0.2345], ["C", 0.6667, 0.1667, 0.2345], ["C", 0.8333, 0.5, 0.2345], ["C", 0.0, 0.8333, 0.2345], ["C", 0.0, 0.3333, 0.2345], ["H", 0.1667, 0.6667, 0.2579], ["H", 0.3333, 0.0, 0.2579], ["H", 0.1667, 0.1667, 0.2579], ["H", 0.3333, 0.5, 0.2579], ["H", 0.5, 0.8333, 0.2579], ["H", 0.5, 0.3333, 0.2579], ["H", 0.6667, 0.6667, 0.2579], ["H", 0.8333, 0.0, 0.2579], ["H", 0.6667, 0.1667, 0.2579], ["H", 0.8333, 0.5, 0.2579], ["H", 0.0, 0.8333, 0.2579], ["H", 0.0, 0.3333, 0.2579], ["La", 0.9473, 0.338, 0.7396], ["O", 0.3836, 0.2552, 0.751], ["O", 0.0715, 0.9951, 0.8484], ["Tm", 0.3796, 0.2969, 0.7973], ["O", 0.7274, 0.1066, 0.8317], ["O", 0.6723, 0.8208, 0.9638], ["Tm", 0.013, 0.1852, 0.6657], ["O", 0.6133, 0.1386, 0.6887], ["La", 0.53, 0.0655, 0.7371], ["La", 0.9442, 0.1363, 0.9258], ["O", 0.01, 0.0121, 0.6363], ["O", 0.1745, 0.8374, 0.9631], ["O", 0.7244, 0.3433, 0.7476], ["O", 0.941, 0.1514, 0.8697], ["La", 0.3172, 0.4508, 0.9306], ["O", 0.8497, 0.6587, 0.9643], ["La", 0.5236, 0.929, 0.8062], ["O", 0.8534, 0.9872, 0.6876], ["Tm", 0.1816, 0.1196, 0.7282], ["Tm", 0.5903, 0.4356, 0.7396], ["Tm", 0.8142, 0.2588, 0.8711], ["O", 0.5938, 0.7419, 0.8355], ["O", 0.1418, 0.831, 0.8974], ["O", 0.3656, 0.2401, 0.8435], ["La", 0.4049, 0.4349, 0.6656], ["O", 0.9857, 0.4048, 0.9055], ["O", 0.5597, 0.8635, 0.7124], ["O", 0.8048, 0.8736, 0.7929], ["Tm", 0.1686, 0.2412, 0.8583], ["La", 0.2678, 0.9689, 0.8562], ["O", 0.3486, 0.653, 0.6364], ["O", 0.0034, 0.8897, 0.7284], ["O", 0.9399, 0.3634, 0.7956], ["Tm", 0.4105, 0.6612, 0.738], ["O", 0.6183, 0.6553, 0.7467], ["O", 0.1688, 0.843, 0.64], ["O", 0.9794, 0.3465, 0.6895], ["O", 0.7131, 0.3611, 0.848], ["La", 0.8244, 0.91, 0.8557], ["O", 0.386, 0.8315, 0.762], ["O", 0.018, 0.1593, 0.7483], ["O", 0.5058, 0.5012, 0.9629], ["O", 0.335, 0.6667, 0.9624], ["Tm", 0.6514, 0.9632, 0.6684], ["O", 0.4993, 0.5199, 0.8903], ["La", 0.3846, 0.0744, 0.6653], ["Tm", 0.5227, 0.1925, 0.9363], ["O", 0.2228, 0.4631, 0.8529], ["O", 0.1698, 0.2745, 0.8084], ["La", 0.1656, 0.5851, 0.6698], ["O", 0.5022, 0.0149, 0.9639], ["O", 0.6998, 0.1469, 0.9111], ["La", 0.1886, 0.5155, 0.804], ["O", 0.9972, 0.0026, 0.9627], ["La", 0.7918, 0.9137, 0.737], ["Tm", 0.7063, 0.3031, 0.8017], ["Tm", 0.4104, 0.6475, 0.8639], ["O", 0.1703, 0.3498, 0.6362], ["O", 0.1809, 0.2239, 0.9067], ["O", 0.6643, 0.335, 0.9682], ["O", 0.2911, 0.9838, 0.7139], ["O", 0.0099, 0.6508, 0.6966], ["O", 0.334, 0.7838, 0.8379], ["O", 0.7269, 0.0793, 0.7644], ["O", 0.6173, 0.4496, 0.793], ["O", 0.7702, 0.8764, 0.905], ["La", 0.1677, 0.0046, 0.9304], ["O", 0.2116, 0.205, 0.6868], ["O", 0.3406, 0.2108, 0.634], ["O", 0.6661, 0.8219, 0.6369], ["O", 0.345, 0.172, 0.9634], ["O", 0.5816, 0.4215, 0.6933], ["O", 0.6318, 0.3134, 0.6344], ["La", 0.129, 0.768, 0.7382], ["O", 0.8181, 0.6465, 0.6376], ["O", 0.3993, 0.5333, 0.7855], ["O", 0.3329, 0.5432, 0.6982], ["La", 0.925, 0.1271, 0.7983], ["O", 0.8251, 0.1542, 0.6379], ["Tm", 0.5407, 0.3498, 0.874], ["La", 0.5658, 0.8917, 0.9309], ["La", 0.9535, 0.8239, 0.6701], ["O", 0.4028, 0.1306, 0.8962], ["O", 0.8285, 0.1817, 0.9646], ["La", 0.7035, 0.642, 0.9296], ["O", 0.9795, 0.4895, 0.6362], ["O", 0.6789, 0.4031, 0.913], ["O", 0.0088, 0.5087, 0.9657], ["O", 0.1444, 0.3186, 0.9637], ["O", 0.1582, 0.5592, 0.7497], ["O", 0.3746, 0.7035, 0.9057], ["La", 0.1537, 0.6605, 0.9266], ["La", 0.7786, 0.3881, 0.6726], ["O", 0.5001, 0.9829, 0.6364], ["Tm", 0.8354, 0.3654, 0.9395], ["Tm", 0.6281, 0.6537, 0.7951], ["O", 0.4839, 0.1265, 0.7983]]}, "definitions": "The barrier for holes is the channel's valence edge less the insulator's, and that for electrons is the insulator's conduction edge less the channel's. By our own rule, the glass's valence edge passes over one filled level for every 20 anions, which in oxides usually puts it 0.2 to 0.7 eV under the highest, and with nitrogen can put it further. Its conduction edge passes over up to as many empty levels that are spread over fewer than ten atoms.", "run_times": ["r²SCAN and HSE06 on the channel's crystal in our DFT code (8 atoms): 8 s on 16 vCPUs (Intel Xeon).", "melt, quench and vibrations of the glass with PET-MAD, 6 runs (95 atoms): 952 to 1,703 s each on 4 vCPUs (AMD EPYC, Intel Xeon).", "r²SCAN relaxation of the glass in our DFT code, 6 runs (95 atoms): 260 to 1,126 s each on 16 vCPUs (Intel Xeon).", "levels of the glass in our DFT code, once with HSE06 and twice with dielectric-dependent PBE0, 6 runs (95 atoms): 362 to 819 s each on 16 vCPUs (Intel Xeon).", "melt and quench of the insulator on the channel with PET-MAD, 10 runs (265 atoms): 527 to 1,507 s each on 16 vCPUs (AMD EPYC, Intel Xeon).", "r²SCAN relaxation of the stack in our DFT code, 10 runs (361 atoms): 283 to 789 s each on 16 vCPUs (Intel Xeon)."]}